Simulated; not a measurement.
{"guest": "H", "face": "Al₃Ta(110)", "about": "H in place of Al, from the face inwards. That bears on whether it gathers at the face of a growing film of Al3Ta, or is buried in it. The face was cut from the crystal with a = 3.85, c = 8.55 Å, with Al outermost.", "method": "Plane-wave PAW DFT in VASP 6.6.1, with its usual datasets at 450 eV. rev-vdW-DF2 made the structures, from the proposals of the learned potential PET-MAD. RPBE, BEEF-vdW and r²SCAN+rVV10 are single points on those, with all lengths scaled to each one's own lattice. The face is an ideal one, in a small cell with no other defect, and energies are electronic unless they say otherwise. The slab is Al42Ta12, 10.8 Å thick with its lowest 18 atoms held, in a cell of 0.70 nm² by 24.4 Å. Its k-mesh is 3×3 for structures and 4×4 shifted for energies, which are extrapolated from a Gaussian smearing of 0.2 eV, and have a dipole correction. The slab's runs have no spin, and each state was tested for a magnet from one start in rev-vdW-DF2. Against rev-vdW-DF2's, lengths are +0.9% in RPBE, +0.2% in BEEF-vdW, -0.5% in r²SCAN+rVV10. The guest is counted from ½ H2, in the gas, and the atom that it replaces from solid Al, which needn't be in equilibrium with this compound.", "search": "One Al atom was replaced in each of 4 of its planes, which belong to 2 unlike sublattices. Energies are compared within each. At each site, PET-MAD relaxed 32 starts up to 1.5 Å off the site, and DFT the lowest one or two that stayed within 2.4 Å of it and left the other atoms on theirs. Any structure in which whole planes of the film had slid was set aside, even if lower, since these values are for the unfaulted film. The guest may be lower between the atoms, on top of the face, or where a neighbour has filled the site, none of which is sought here, and nor is any barrier.", "known_errors": ["Our check against measurements, mostly quoted ones, had only lone atoms in pure metals, with no halogen and only two on a lattice site. It added the interstitials' zero-point energies. For the deepest H's energy against the enthalpy of solution in the bulk, in 14 cases (H), rev-vdW-DF2 was off by a mean 0.11 eV (24% of their mean size), and by 21% in the changes between them, which met our mark. The first figure is 42% in RPBE, 52% in BEEF-vdW and 23% in r²SCAN+rVV10. For the face's state against the deepest, beside the enthalpy of segregation, in 15 cases (C, S, Si and H), rev-vdW-DF2 was off by a mean 0.29 eV (23% of their mean size), and by 56% in the changes between them, which missed our mark. The first figure is 25% in RPBE, 25% in BEEF-vdW and 30% in r²SCAN+rVV10. Those on a lattice site were off by 0.70 eV (50%) and 0.75 eV (79%), against measurements that we had marked beforehand as weak.", "In random samples, the differences between a case's states and tops moved by a mean 0.01 eV (1% of their mean size) and at most 0.10 eV, in 174 cases, with two more k-points each way in rev-vdW-DF2. Lone atoms' formation energies then moved by a mean 0.01 eV (1% of their mean size) and at most 0.14 eV, in 171 cases. The Bader charges' grid wasn't tested.", "Our DFT code, a second code with its own datasets, differed on the energies between states and tops by a mean 0.02 eV (1% of their mean size) and at most 0.14 eV, in 122 cases, and in r²SCAN+rVV10 by a mean 0.02 eV (1% of their mean size) and at most 0.15 eV, in 122 cases. It didn't repeat the formation energies.", "On lattice sites, a larger slab moved those differences in rev-vdW-DF2 by a mean 0.11 eV (13% of their mean size) and at most 0.53 eV, in 18 cases, and the formation energies by a mean 0.09 eV (5% of their mean size) and at most 0.59 eV, in 20 cases.", "Between the atoms, a larger slab moved those differences in rev-vdW-DF2 by a mean 0.08 eV (4% of their mean size) and at most 0.37 eV, in 9 cases, and the formation energies by a mean 0.05 eV (4% of their mean size) and at most 0.20 eV, in 9 cases.", "With three times the starts, on the same potential, 1 of 119 states and 1 of 15 tops were new or over 0.05 eV lower."], "sites": [{"site_under_the_outermost_atoms_Å": 0.0, "sublattice": "A", "the_guest_lies": "at the side of the vacancy, whose own cost these energies include", "formation_energy_eV": {"rev-vdW-DF2": 0.93, "RPBE": 1.04, "BEEF-vdW": 1.08, "r²SCAN+rVV10": 1.07, "range": "0.15 eV, 15% of their mean size", "signs": "agree"}, "energy_over_that_at_5.3_Å_eV": {"rev-vdW-DF2": -1.32, "RPBE": -1.32, "BEEF-vdW": -1.47, "r²SCAN+rVV10": -1.5, "range": "0.18 eV, 13% of their mean size", "signs": "agree"}, "in_rev-vdW-DF2": {"move_off_the_site_Å": 1.73, "height_over_the_clean_face's_outermost_atoms_Å": 0.32, "nearest_neighbours_Å": {"Al": [1.79], "Ta": [1.94]}, "bader_charge_e": -0.64, "largest_move_of_a_film_atom_Å": 0.22, "it_and_its_neighbours_Å": "H 0.00 0.00 0.32; Al -1.02 -1.41 -0.09; Ta 1.12 -0.09 -1.25"}}, {"site_under_the_outermost_atoms_Å": 1.1, "sublattice": "B", "the_guest_lies": "at the side of the vacancy, whose own cost these energies include", "formation_energy_eV": {"rev-vdW-DF2": 1.74, "RPBE": 1.86, "BEEF-vdW": 1.96, "r²SCAN+rVV10": 1.96, "range": "0.22 eV, 12% of their mean size", "signs": "agree"}, "energy_over_that_at_4.0_Å_eV": {"rev-vdW-DF2": -0.01, "RPBE": 0.01, "BEEF-vdW": -0.04, "r²SCAN+rVV10": 0.0, "range": "0.05 eV, of values near zero", "signs": "too near zero to tell"}, "in_rev-vdW-DF2": {"move_off_the_site_Å": 1.47, "height_over_the_clean_face's_outermost_atoms_Å": -0.17, "nearest_neighbours_Å": {"Ta": [1.89], "Al": [2.04, 2.07]}, "bader_charge_e": -0.67, "largest_move_of_a_film_atom_Å": 0.15, "it_and_its_neighbours_Å": "H 0.00 0.00 -0.17; Ta 0.01 -1.56 -1.22; Al -2.03 -0.15 -0.05; Al 2.06 -0.15 -0.06"}}, {"site_under_the_outermost_atoms_Å": 4.0, "sublattice": "B", "the_guest_lies": "at the side of the vacancy, whose own cost these energies include", "formation_energy_eV": {"rev-vdW-DF2": 1.74, "RPBE": 1.85, "BEEF-vdW": 2.0, "r²SCAN+rVV10": 1.96, "range": "0.26 eV, 14% of their mean size", "signs": "agree"}, "in_rev-vdW-DF2": {"move_off_the_site_Å": 1.05, "height_over_the_clean_face's_outermost_atoms_Å": -3.23, "nearest_neighbours_Å": {"Ta": [2.01, 2.06], "Al": [2.29, 2.31]}, "bader_charge_e": -0.5, "largest_move_of_a_film_atom_Å": 0.12, "it_and_its_neighbours_Å": "H 0.00 0.00 -3.23; Ta -0.01 -0.69 -1.34; Ta -0.01 1.92 -3.97; Al 2.14 0.61 -2.68; Al -2.15 0.61 -2.68"}}, {"site_under_the_outermost_atoms_Å": 5.3, "sublattice": "A", "the_guest_lies": "at the side of the vacancy, whose own cost these energies include", "formation_energy_eV": {"rev-vdW-DF2": 2.26, "RPBE": 2.36, "BEEF-vdW": 2.55, "r²SCAN+rVV10": 2.57, "range": "0.31 eV, 13% of their mean size", "signs": "agree"}, "in_rev-vdW-DF2": {"move_off_the_site_Å": 1.21, "height_over_the_clean_face's_outermost_atoms_Å": -6.16, "nearest_neighbours_Å": {"Ta": [1.84], "Al": [2.1, 2.1]}, "bader_charge_e": -0.61, "largest_move_of_a_film_atom_Å": 0.24, "it_and_its_neighbours_Å": "H 0.00 0.00 -6.16; Ta 1.65 0.63 -6.70; Al -0.50 -0.73 -8.07; Al -0.50 1.86 -5.33"}}], "run_times": ["rev-vdW-DF2 single points on a crystal at several volumes in VASP, 2 runs (1 to 4 atoms): 364 to 444 s each on 16 vCPUs (AMD EPYC).", "RPBE single points on a crystal at several volumes in VASP, 2 runs (1 to 4 atoms): 19 to 73 s each on 16 vCPUs (AMD EPYC).", "BEEF-vdW single points on a crystal at several volumes in VASP, 2 runs (1 to 4 atoms): 347 to 571 s each on 16 vCPUs (AMD EPYC).", "r²SCAN+rVV10 single points on a crystal at several volumes in VASP, 2 runs (1 to 4 atoms): 100 to 232 s each on 16 vCPUs (AMD EPYC).", "a search with the learned potential PET-MAD, 5 runs (54 atoms): 41 to 73 s each on 16 vCPUs (AMD EPYC, Intel Xeon).", "rev-vdW-DF2 relaxation of a slab in VASP, with the learned potential PET-MAD choosing the steps, 9 runs (54 atoms): 296 to 589 s each on 16 vCPUs (AMD EPYC, Intel Xeon).", "rev-vdW-DF2 single point on a slab in VASP, with Bader's charges by critic2, 5 runs (54 atoms): 347 to 426 s each on 16 vCPUs (AMD EPYC).", "RPBE, BEEF-vdW and r²SCAN+rVV10 single points on a slab in VASP, 5 runs (54 atoms): 1,035 to 1,979 s each on 16 vCPUs (AMD EPYC).", "rev-vdW-DF2 test for spin in VASP, 5 runs (54 atoms): 876 to 1,856 s each on 16 vCPUs (AMD EPYC, Intel Xeon).", "rev-vdW-DF2 relaxation of a molecule, and its single points in four functionals, in VASP (2 atoms): 132 s on 16 vCPUs (AMD EPYC)."]}